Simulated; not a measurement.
{"material": "amorphous SiO₂/largely crystalline HfO₂ with an oxide layer of 75% Eu and 25% Rb", "family": "dipole layers between amorphous silica and largely crystalline hafnia", "design": {"dopant": "Rb", "codopant": "Eu", "share": 75}, "added_cations_1e14_per_cm2": {"Eu": 5.44, "Rb": 1.81}, "method": "Learned potentials made this structure. NEP89 quenched the two films, and PET-MAD relaxed them, and then, with every mass set to 25 u, melted the middle of the stack at 5000 K, held it at 3200 K for 4.5 ps, cooled it to 1400 K in 9 ps and then to 100 K, and relaxed it. r²SCAN in VASP at 420 eV (PAW, Γ point, dipole correction) then relaxed it for up to 12 steps, towards 0.12 eV/Å. Atoms tagged 0 stayed where the potentials put them, and those tagged 2 moved as one body. A threshold shift is the vacuum step of a blank, which is the same stack with a layer of HfO₂, less this stack's. The learned potential is poor for open 4f shells, so it melted Y in place of Eu, and only the DFT relaxation tells the two apart. There Eu is trivalent, with its 4f electrons held in the core, so their levels are left out of the gap. Our DFT code has no PAW file of Eu, Gd or Yb with 4f in the core, so VASP calculated these cells. The undoped ones are our DFT code's.", "check_against_measurements": "This method missed its check: for six elements, differences between mean shifts were 0.32 V off, where 0.25 was allowed and predicting no change gives 0.44. That supports a large change's direction, and not its size. The other quantities are unchecked. No measured shift was compared for Eu. No measured shift was compared for Rb.", "limits": "There is no silicon channel, gate metal or fixed charge, and the layer was put at the interface by hand. The potentials have no explicit long-range electrostatics. PET-MAD's energies favour large dipoles more than r²SCAN's do, so it probably exaggerates differences between layers. The slab's free faces can set its gap. The melt's height is fixed by an assumed volume for each oxide, which the added thickness mostly repeats.", "note": "This is one small glass. Its step scatters from glass to glass by 0.6 to 1.2 V, depending on the layer, so only the mean of many is a prediction. A state's shares are of its weight inside VASP's PAW spheres, and another division would give other shares.", "zero_of_the_shifts": "The blank only adds HfO₂ to HfO₂, which should shift nothing, yet its vacuum step lies 0.26 ± 0.05 V from that of the stack with no layer, for an unknown cause. So the zero of these shifts is unsure by about that much, and those from the blank were mostly more negative than the measured ones.", "threshold_shift_of_all_cells_V": {"mean": -0.809, "standard_error": 0.083, "cells": 127, "mean_from_the_stack_with_no_layer": -0.547}, "r2SCAN": {"vacuum_step_hafnia_less_silica_eV": -0.564, "slab_gap_eV": 4.457, "highest_filled_state_shares": {"O": 0.93, "Si": 0.0, "Hf": 0.05, "Eu": 0.02, "Rb": 0.0}, "lowest_empty_state_shares": {"O": 0.14, "Si": 0.0, "Hf": 0.84, "Eu": 0.02, "Rb": 0.0}, "threshold_shift_V": -0.582, "largest_force_left_eV_per_angstrom": 0.193, "dopants": {"Eu": {"effective_coordination_number": 5.35, "oxygen_bond_angstrom": 2.296, "share_of_its_oxygens_on_Si": 0.46, "share_of_its_oxygens_on_Hf": 0.58}, "Rb": {"effective_coordination_number": 7.12, "oxygen_bond_angstrom": 3.044, "share_of_its_oxygens_on_Si": 1.0, "share_of_its_oxygens_on_Hf": 0.0}}, "Si_O_Si_bridges": 42, "oxygens_on_one_Si": 12, "O_O_bonds": 0}, "structure_from_the_learned_potentials": {"cell_angstrom": [10.5, 10.5, 29.0], "elements": "O O O O O O O O O Si O O Si Si O Si Si Si O O O O O O O Si O O O O O Si O O O O O O O O O O Si Si Si O Si O O O Si O O O Si Si O O Si Si Si O Si O Si Si O O Si O Si Si O Hf O O Hf Hf Hf O O Hf Hf O O O O Hf O O O O Hf Hf Hf Hf Hf O O O O Hf Hf O O O Hf O Hf O O O Hf Hf O O Hf O O Hf O Hf O O O Hf Hf O O O O O O Hf O O O O O O O O O O Eu O Rb Eu O O Rb Eu Eu O O O O Eu O O Eu O", "tags": "011011101101010001010010001001110010000111001101111111010001000001001111211122121221111211221111112221122222122211212222221212211111221222121111111111111111111111", "positions_angstrom": [[2.528, 2.356, 7.626], [3.981, 8.949, 9.278], [9.815, 3.453, 11.534], [9.384, 2.866, 5.353], [5.945, 2.043, 13.045], [8.881, 7.246, 14.636], [7.124, 8.223, 12.914], [5.701, 1.542, 8.011], [7.879, 3.231, 9.714], [2.46, 8.436, 9.559], [9.777, 0.232, 5.623], [2.344, 7.559, 10.938], [1.121, 2.605, 8.4], [9.226, 5.683, 14.989], [4.651, 5.591, 5.083], [5.046, 5.304, 8.238], [5.757, 1.38, 6.398], [9.171, 0.579, 8.813], [10.267, 6.33, 7.439], [7.87, 9.708, 15.015], [6.161, 8.542, 7.741], [0.676, 4.146, 8.243], [4.576, 7.662, 12.328], [8.3, 8.687, 6.071], [2.06, 7.514, 8.224], [2.782, 2.344, 6.007], [6.167, 1.571, 10.454], [6.246, 7.569, 5.298], [6.214, 5.723, 7.206], [9.151, 2.393, 13.916], [1.537, 9.767, 9.772], [2.942, 7.44, 12.518], [2.756, 3.814, 5.319], [6.211, 10.37, 5.924], [7.909, 1.329, 8.386], [10.495, 1.789, 7.558], [9.468, 9.701, 8.077], [2.093, 6.323, 5.914], [4.251, 1.66, 5.785], [9.794, 0.502, 10.266], [1.297, 1.964, 9.848], [6.316, 8.384, 10.419], [6.706, 8.83, 6.244], [8.045, 3.649, 5.94], [0.926, 0.55, 10.618], [5.424, 10.152, 12.15], [3.29, 5.213, 5.902], [7.49, 4.679, 11.886], [1.146, 0.559, 12.171], [4.89, 6.573, 9.215], [5.347, 1.246, 11.787], [5.578, 3.936, 8.994], [2.698, 5.968, 13.117], [9.647, 4.961, 13.566], [1.117, 7.121, 6.953], [7.54, 8.239, 14.53], [1.428, 1.684, 5.358], [7.371, 4.934, 5.111], [9.78, 4.975, 8.205], [10.14, 3.434, 13.133], [6.162, 5.963, 5.6], [6.855, 2.518, 5.963], [9.676, 9.382, 6.507], [8.59, 4.231, 7.379], [10.389, 1.69, 5.927], [5.382, 8.146, 9.113], [3.717, 4.89, 7.432], [0.492, 8.458, 6.261], [5.847, 8.619, 11.986], [9.282, 5.314, 9.735], [6.561, 2.419, 9.125], [8.541, 4.201, 10.775], [3.55, 9.251, 23.917], [3.47, 4.493, 18.094], [0.167, 2.866, 19.329], [3.866, 3.162, 14.75], [1.801, 2.851, 23.486], [1.801, 8.1, 23.484], [0.128, 4.142, 17.664], [7.052, 6.81, 23.853], [4.803, 0.604, 17.892], [3.55, 5.436, 22.386], [5.301, 8.099, 23.485], [3.43, 2.901, 19.546], [3.632, 5.751, 16.308], [4.982, 3.154, 17.546], [7.081, 2.798, 19.254], [0.054, 0.186, 22.386], [9.315, 8.264, 18.883], [9.242, 2.946, 16.903], [0.048, 4.001, 23.91], [5.299, 9.566, 22.097], [1.77, 1.723, 19.769], [5.249, 1.717, 19.507], [5.232, 6.877, 19.805], [10.498, 9.78, 18.308], [4.749, 1.861, 15.995], [5.371, 5.715, 18.101], [0.052, 6.812, 23.853], [3.552, 1.561, 23.859], [1.801, 4.315, 22.095], [4.944, 7.226, 16.681], [3.515, 9.534, 18.63], [8.803, 9.57, 22.093], [1.803, 1.588, 21.905], [8.804, 6.841, 21.899], [8.801, 2.849, 23.479], [0.052, 9.253, 23.911], [8.603, 1.545, 19.728], [7.048, 4.0, 23.906], [5.297, 1.587, 21.899], [7.052, 1.56, 23.85], [8.872, 6.583, 19.695], [1.889, 6.87, 19.803], [5.301, 6.838, 21.901], [3.61, 5.588, 20.107], [5.299, 2.85, 23.48], [8.8, 4.318, 22.092], [8.806, 1.59, 21.897], [0.05, 5.435, 22.384], [1.803, 6.837, 21.901], [7.051, 0.183, 22.384], [1.897, 0.421, 18.269], [3.551, 4.002, 23.912], [3.574, 8.121, 20.099], [7.05, 5.435, 22.384], [3.551, 0.184, 22.39], [1.566, 8.45, 18.634], [7.02, 6.011, 20.276], [2.013, 3.521, 16.97], [3.636, 0.396, 20.252], [3.375, 0.552, 15.114], [1.804, 9.564, 22.093], [8.802, 8.102, 23.481], [6.964, 0.481, 20.264], [3.55, 6.81, 23.856], [0.051, 1.56, 23.856], [5.298, 4.316, 22.09], [3.484, 8.598, 16.725], [7.051, 9.251, 23.91], [6.293, 7.541, 15.315], [0.019, 0.36, 20.208], [0.114, 5.909, 20.349], [0.122, 10.036, 16.292], [7.229, 3.955, 17.355], [6.724, 2.208, 15.75], [9.765, 7.554, 11.732], [7.241, 3.49, 13.789], [8.918, 5.238, 18.245], [2.247, 8.52, 13.48], [4.559, 4.584, 11.52], [2.028, 9.408, 15.394], [2.27, 4.752, 14.926], [1.176, 3.262, 13.56], [8.848, 0.512, 18.077], [1.694, 5.538, 18.367], [3.82, 1.71, 11.61], [2.661, 1.652, 13.332], [7.817, 4.983, 15.43], [5.408, 8.296, 18.388], [8.813, 0.963, 15.83], [0.064, 5.412, 15.888]]}, "structure_after_r2SCAN": {"cell_angstrom": [10.5, 10.5, 29.0], "elements": "O O O O O O O O O Si O O Si Si O Si Si Si O O O O O O O Si O O O O O Si O O O O O O O O O O Si Si Si O Si O O O Si O O O Si Si O O Si Si Si O Si O Si Si O O Si O Si Si O Hf O O Hf Hf Hf O O Hf Hf O O O O Hf O O O O Hf Hf Hf Hf Hf O O O O Hf Hf O O O Hf O Hf O O O Hf Hf O O Hf O O Hf O Hf O O O Hf Hf O O O O O O Hf O O O O O O O O O O Eu O Rb Eu O O Rb Eu Eu O O O O Eu O O Eu O", "tags": "011011101101010001010010001001110010000111001101111111010001000001001111211122121221111211221111112221122222122211212222221212211111221222121111111111111111111111", "positions_angstrom": [[2.528, 2.356, 7.626], [3.95, 8.99, 9.197], [9.738, 3.674, 11.516], [9.384, 2.866, 5.353], [5.333, 2.255, 12.905], [8.703, 7.62, 14.585], [6.962, 8.505, 12.884], [5.701, 1.542, 8.011], [7.892, 3.276, 9.67], [2.429, 8.506, 9.508], [9.777, 0.232, 5.623], [2.27, 7.65, 10.878], [1.121, 2.605, 8.4], [9.022, 6.035, 14.852], [4.651, 5.591, 5.083], [5.046, 5.304, 8.238], [5.757, 1.38, 6.398], [9.191, 0.567, 8.856], [10.267, 6.33, 7.439], [7.67, 10.093, 14.911], [6.161, 8.542, 7.741], [0.676, 4.146, 8.243], [4.465, 7.756, 12.289], [8.3, 8.687, 6.071], [2.06, 7.514, 8.224], [2.782, 2.344, 6.007], [6.22, 1.635, 10.486], [6.246, 7.569, 5.298], [6.214, 5.723, 7.206], [8.808, 2.84, 13.871], [1.547, 9.86, 9.733], [2.831, 7.496, 12.448], [2.756, 3.814, 5.319], [6.211, 10.37, 5.924], [7.921, 1.311, 8.435], [10.495, 1.789, 7.558], [9.468, 9.701, 8.077], [2.093, 6.323, 5.914], [4.251, 1.66, 5.785], [9.809, 0.466, 10.314], [1.2, 2.022, 9.869], [6.237, 8.471, 10.41], [6.706, 8.83, 6.244], [8.045, 3.649, 5.94], [0.958, 0.597, 10.667], [5.145, 10.274, 12.024], [3.29, 5.213, 5.902], [7.356, 4.834, 11.759], [1.22, 0.638, 12.224], [4.881, 6.597, 9.19], [5.083, 1.343, 11.571], [5.581, 3.939, 8.978], [2.605, 5.977, 12.904], [9.61, 5.374, 13.452], [1.117, 7.121, 6.953], [7.358, 8.6, 14.494], [1.428, 1.684, 5.358], [7.371, 4.934, 5.111], [9.78, 4.975, 8.205], [9.929, 3.769, 13.128], [6.162, 5.963, 5.6], [6.855, 2.518, 5.963], [9.676, 9.382, 6.507], [8.59, 4.231, 7.379], [10.389, 1.69, 5.927], [5.347, 8.179, 9.089], [3.717, 4.89, 7.432], [0.492, 8.458, 6.261], [5.681, 8.772, 11.936], [9.216, 5.415, 9.675], [6.581, 2.429, 9.115], [8.458, 4.327, 10.711], [3.321, 9.841, 23.78], [3.239, 5.009, 18.054], [-0.092, 3.414, 19.321], [3.751, 3.656, 14.722], [1.572, 3.44, 23.35], [1.572, 8.689, 23.347], [-0.132, 4.664, 17.656], [6.824, 7.4, 23.716], [4.572, 1.125, 17.834], [3.321, 6.025, 22.249], [5.072, 8.688, 23.348], [3.21, 3.451, 19.497], [3.374, 6.248, 16.232], [4.735, 3.675, 17.485], [6.842, 3.353, 19.195], [-0.174, 0.775, 22.249], [9.119, 8.802, 18.778], [8.962, 3.442, 16.978], [-0.18, 4.59, 23.773], [5.071, 10.155, 21.96], [1.559, 2.278, 19.654], [5.049, 2.253, 19.462], [4.997, 7.437, 19.681], [10.299, 10.315, 18.23], [4.487, 2.3, 16.014], [5.103, 6.261, 18.002], [-0.177, 7.401, 23.716], [3.323, 2.15, 23.722], [1.573, 4.904, 21.958], [4.643, 7.751, 16.575], [3.264, 10.072, 18.507], [8.574, 10.159, 21.956], [1.574, 2.178, 21.768], [8.575, 7.43, 21.762], [8.572, 3.438, 23.343], [-0.177, 9.842, 23.774], [8.414, 2.141, 19.594], [6.819, 4.589, 23.769], [5.069, 2.176, 21.762], [6.823, 2.149, 23.713], [8.637, 7.155, 19.598], [1.655, 7.415, 19.687], [5.072, 7.427, 21.764], [3.377, 6.152, 20.0], [5.07, 3.439, 23.343], [8.571, 4.907, 21.955], [8.578, 2.179, 21.76], [-0.178, 6.024, 22.248], [1.575, 7.426, 21.764], [6.822, 0.773, 22.247], [1.674, 0.975, 18.166], [3.322, 4.592, 23.776], [3.34, 8.662, 19.962], [6.821, 6.024, 22.248], [3.322, 0.774, 22.253], [1.342, 8.998, 18.547], [6.783, 6.569, 20.143], [1.767, 3.972, 17.01], [3.394, 0.939, 20.14], [3.201, 1.029, 14.97], [1.575, 10.153, 21.956], [8.573, 8.691, 23.344], [6.744, 1.066, 20.152], [3.322, 7.399, 23.72], [-0.178, 2.15, 23.72], [5.07, 4.906, 21.953], [3.21, 9.152, 16.585], [6.823, 9.84, 23.773], [6.106, 7.94, 15.306], [-0.185, 0.917, 20.096], [-0.12, 6.47, 20.218], [-0.098, 10.519, 16.227], [6.954, 4.547, 17.291], [6.429, 2.574, 15.679], [9.497, 7.735, 11.582], [6.764, 3.748, 13.694], [8.693, 5.818, 18.146], [2.119, 8.485, 13.483], [4.397, 4.757, 11.327], [1.754, 9.893, 15.115], [1.993, 5.15, 14.898], [0.928, 3.45, 13.615], [8.621, 0.993, 18.03], [1.465, 6.069, 18.269], [3.605, 1.766, 11.121], [2.746, 2.181, 13.128], [7.603, 5.319, 15.199], [5.143, 8.832, 18.245], [8.568, 1.399, 15.79], [-0.2, 5.777, 15.833]]}, "run_times": ["melt and quench of 2 cells with the learned potential PET-MAD, 64 runs (162 atoms): 2,958 to 5,435 s each on 4 vCPUs (AMD EPYC, Intel Xeon).", "r²SCAN relaxation in VASP, 127 runs (162 atoms): 1,085 to 6,194 s each on 16 vCPUs (AMD EPYC, Intel Xeon).", "HSE06 single point in VASP, 4 runs (162 atoms): 1,265 to 1,934 s each on 16 vCPUs (AMD EPYC, Intel Xeon)."]}